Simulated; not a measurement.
{"formula": "PuTiBr6", "space_group": "C2/m", "property": "relaxed structure and formation energy", "method": {"name": "r²SCAN+U+rVV10 (U = 1.4 eV on Ti)", "program": "dft", "known_error": "On oxides and halides with a U in our tests, it missed measured formation enthalpies by 0.03 eV per atom and volumes by 2% on average."}, "notes": ["A learned potential took the relaxation's first steps, and DFT finished it. No distortion of lower symmetry was looked for, except any that an order of spins or orbitals brings, so the crystal may be unstable against one.", "The values with spin–orbit coupling rest on a further run, with no atom moved and the spins started along c. All the others leave it out. With Pa to Cm we haven't tested the coupling's effect on the formation energy against measurement, and it can differ much between functionals and between programs.", "The hull is built from a list of measured and predicted phases of these elements, in the same method. Most of those were relaxed by a learned potential and then loosely by DFT, which in a few left the potential's cell as it was.", "The energies of the metals with a U, and of O₂, F₂ and Cl₂, each have a shift that is fitted to measured formation enthalpies.", "The density takes Pu's mass number as 244.", "A label such as Br1 counts that element's sites, in the structure's order.", "Our list of phases has no other structure of this formula, so none was compared.", "A partly filled 5f shell has several states in r²SCAN, and a calculation can end in one that is up to 0.1 eV per atom above the lowest, with another gap and another ranking of the magnetic orders.", "The moments on plutonium are the spins alone, without the orbital moment, which opposes the spin and is usually as large or larger. The real moments on plutonium, and their order, may be quite different, or they may vanish. With five 5f electrons plutonium's real moment is about 1 μB at most, and with six it is zero, so a larger spin here doesn't mean a larger real moment.", "Plutonium has no stable isotope, so this crystal is radioactive.", "With spin–orbit coupling a gap in r²SCAN+U+rVV10 is usually too narrow, so it needn't be nearer the real one than the gap without.", "r²SCAN+U+rVV10 can choose the wrong magnetic order, or give one to a crystal that really has none."], "caution": "Some of these results are doubtful; see the notes after them.", "structure": {"cell": {"a": 6.776, "b": 11.543, "c": 6.713, "beta": 107.46}, "sites": [["Pu", "2a", 0, 0, 0], ["Ti", "2d", 0, 0.5, 0.5], ["Br", "4i", 0.255, 0, 0.7269], ["Br", "8j", 0.2207, 0.3383, 0.7366]], "relaxed_in": "r²SCAN+U+rVV10 (U = 1.4 eV on Ti)", "before_relaxation": {"source": "a calculated one from the Alexandria database", "space_group": "C2/m", "cell": {"a": 6.758, "b": 13.029, "c": 6.726, "beta": 107.73}, "sites": [["Pu", "2a", 0, 0, 0], ["Ti", "2d", 0, 0.5, 0.5], ["Br", "4i", 0.2616, 0, 0.7333], ["Br", "8j", 0.2242, 0.3563, 0.7289]]}}, "values": {"formation_energy_eV_per_atom": -1.619, "energy_above_hull_meV_per_atom": 65, "band_gap_eV": 0.83, "gap_is_direct": false, "least_direct_gap_eV": 0.86, "density_g_per_cm3": 5.11, "volume_Å3_per_atom": 31.3, "magnetic_order": "ferromagnetic", "kind_of_order_is_decided_in_this_method": false, "net_moment_μB_per_formula_unit": 6.0, "formation_energy_with_spin_orbit_eV_per_atom": -1.601, "band_gap_with_spin_orbit_eV": 0.64, "dimensions_of_bonding": 2, "is_polar": false, "nearest_neighbours_Å": {"Ti–Br": 2.57, "Pu–Br": 2.86}, "neighbours": {"Pu": "6 Br (4 at 2.86 and 2 at 2.87 Å) [PuBr₆ octahedron, angles 81 to 99°]", "Ti": "6 Br (2 at 2.57 and 4 at 2.61 Å) [TiBr₆ octahedron]", "Br1": "1 Ti at 2.57 Å and 1 Pu at 2.87 Å", "Br2": "1 Ti at 2.61 Å and 1 Pu at 2.86 Å"}, "shortest_distances_of_other_pairs_Å": {"Pu–Ti": 3.99}, "lowest_mixture_of_other_formulas": [{"formula": "PuBr3", "space_group": "C2/m", "share_of_atoms": 0.5, "formation_energy_eV_per_atom": -1.936, "structure_is_from": "the Materials Project"}, {"formula": "TiBr3", "space_group": "P-1", "share_of_atoms": 0.5, "formation_energy_eV_per_atom": -1.432, "structure_is_from": "the Materials Project"}], "energy_above_that_mixture_meV_per_atom": 65}, "notes_on_the_results": {"notes": ["Through its 6 Br, Pu shares edges with 2 Ti, and corners with 2 Ti. Through its 6 Br, Ti shares edges with 2 Pu, and corners with 2 Pu.", "The strongest bonds, judged by their lengths, form layers, and the shortest contact between those is Br–Br at 3.89 Å.", "The formation energy is relative to distorted δ-Pu (not its usual form, antiferromagnetic in r²SCAN+rVV10, unlike the real metal), Ti's fitted energy and solid Br₂.", "The magnetic order is undecided, since the lowest states are too close to rank with confidence.", "Occupations of the d shells' natural orbitals, out of 1 for each spin, with U = 1.4 eV on Ti: Ti, majority 0.97, 0.29, 0.25, 0.12 × 2 and minority 0.23 × 2, 0.09 × 2, 0.06.", "The electrons with a U may settle in several states, and this is the lowest that a search found in this cell.", "The band gap is indirect, from the zone-boundary point k = (0, 1, 0) to the zone-boundary point k = (0, 1, 0.5). Both edges of the gap belong to the majority spin. The least direct gap within one spin lies at the zone-boundary point k = (0, 1, 0.5). r²SCAN puts the filled 5f levels of plutonium too high and the empty ones too low, so the real gap may be much wider than r²SCAN's, as it was by 1.5 to 2 eV in our tests of three dioxides. Here k is in the reciprocal axes of the conventional cell."]}, "run_times": {"relaxation_and_ground_state": ["The learned potential PET-OMat, first guess at the structure, which DFT may not use (8 atoms): 6 s on 4 vCPUs (AMD EPYC).", "r²SCAN+U+rVV10 single point, 9 runs (8 atoms, spin-polarised): from 26 s (3×3×3 k-mesh, light settings) to 2.9 min (36 k-points) on 4 vCPUs (Intel Xeon), summing to 11 min.", "r²SCAN+U+rVV10 single point, 13 runs (spin-polarised): from 24 s (16 atoms, 32 k-points, light settings) to 4.2 min (16 atoms, 48 k-points, light settings) on 16 vCPUs (Intel Xeon), summing to 19 min.", "r²SCAN+U+rVV10 search for the lowest filling of the orbitals, 2 runs (8 atoms, 12 k-points, spin-polarised, light settings): 40 s to 2.4 min each on 4 vCPUs (Intel Xeon).", "r²SCAN+U+rVV10 relaxation, 4 runs (spin-polarised): from 81 s (8 atoms, 180 k-points, 2 steps) to 5.2 min (8 atoms, 80 k-points, 12 steps) on 16 vCPUs (Intel Xeon), summing to 10 min.", "r²SCAN+U+rVV10 single point with band energies, 3 runs (8 atoms, spin-polarised): from 35 s (60 k-points, bands at 17 k-points) to 1.7 min (180 k-points, bands at 152 k-points) on 16 vCPUs (Intel Xeon), summing to 3.0 min.", "r²SCAN+U+rVV10+SOC single point with band energies, 2 runs (8 atoms, 60 k-points): 1.7 min (bands at 17 k-points) and 5.0 min (with a search for the band edges over many further k-points) on 16 vCPUs (Intel Xeon).", "Together these used 11 vCPU-hours."]}}